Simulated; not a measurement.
{"formula": "Mn3Ir", "space_group": "Pm-3m", "property": "relaxed structure and ground state", "method": {"name": "r²SCAN+D3", "program": "dft", "in_general": "The crystal is relaxed with density functional theory in a plane-wave PAW code, using r²SCAN+D3, with spin. That is r²SCAN, a meta-GGA functional, with the D3(BJ) correction for dispersion forces. DFT starts from a learned potential's guess (PET-MAD or PET-OMat) where that lies near the starting structure, and from the starting structure too where the guess goes far. A few collinear magnetic orders are tried wherever a moment survives, and the relaxation keeps the starting symmetry unless such an order lowers it. All this is at 0 K, for perfectly ordered crystals, without zero-point energy, spin–orbit coupling or a Hubbard U. D3 adds an attraction between pairs of atoms, whose strength goes by their elements and their numbers of neighbours. It is used with Becke–Johnson damping and without its three-body term. D4 has one, but its pair terms differ too, since they depend on charges and have other fitted numbers. In the binding between layers, chains or molecules, that difference outweighed the triples in about half of 38 crystals that we compared. For some elements the pairs' strength can change abruptly with the number of neighbours, which put steps of up to 75 meV per atom in the energies of their measured crystals as we scaled the cells. Such steps turned up with Cr, Mn, Fe, Co, Ni, Ge, Mo, Tc, Ru, Pd, In, Sn, W, Re, Tl and Pb, though seldom with some of them.", "caveats": ["In our tests, without D3, r²SCAN made most magnetic metals' net moments too large, a few by over half. A weak moment can be several times too large, and even a large one may not be real."]}, "notes": ["In our tests, without D3, r²SCAN made most magnetic metals' net moments too large, a few by over half. A weak moment can be several times too large, and even a large one may not be real.", "The dispersion term of r²SCAN+D3 can change abruptly with an atom's number of neighbours. As we scaled measured crystals' cells, this put steps of up to 75 meV per atom in the energies of some with Mn. We didn't check this crystal or its elements' references for such a step. One could make its cell and energy wrong."], "caution": "Some of these results are doubtful; see the notes after them.", "structure": {"cell": {"a": 3.798}, "sites": [["Mn", "3c", 0, 0.5, 0.5], ["Ir", "1a", 0, 0, 0]], "relaxed_in": "r²SCAN+D3", "starting_structure": "a calculated one from the Alexandria database", "before_relaxation": {"space_group": "Pm-3m", "cell": {"a": 3.694}, "sites": [["Mn", "3c", 0, 0.5, 0.5], ["Ir", "1a", 0, 0, 0]]}}, "values": {"volume_Å3_per_atom": 13.7, "density_g_per_cm3": 10.82, "formation_energy_eV_per_atom": -0.363, "band_gap_eV": 0.0, "magnetic_order": "ferrimagnetic", "net_spin_moment_μB_per_formula_unit": 3.67, "largest_atomic_spin_moment_μB": 3.69}, "notes_on_the_results": {"notes": ["Relaxed Mn₃Ir: space group Pm-3m, 4 atoms in the primitive cell, 13.70 Å³ per atom, 10.82 g/cm³", "Neighbours: Mn has 8 Mn at 2.69 Å and 4 Ir at 2.69 Å [cuboctahedron]. Ir has 12 Mn at 2.69 Å [cuboctahedron]. The shortest Ir–Ir distance is 3.80 Å.", "Formation energy: −0.363 eV per atom, from antiferromagnetic δ-Mn (space group Im-3m, not its usual form) and fcc Ir (space group Fm-3m).", "Magnetism: ferrimagnetic, with a net moment of 3.67 μB per formula unit (μ₀M = 0.782 T). Spins are opposed in 2/3 of the Mn–Mn pairs at 2.69 Å and in none at 3.80 Å. The moments within atomic spheres, whose radii are about 0.4 of each atom's shortest bond and so grow with it, are Mn 3.60 and −3.69; Ir 0.15 μB.", "This is the lowest state found from five collinear starts. On the structure relaxed from parallel spins, rougher runs with fewer k-points give the states these energies in meV per Mn, by the share of Mn–Mn pairs that are opposed: this order (2/3 at 2.75 Å and none at 3.88 Å), −371; 1/3 at 2.75 Å and 1/3 at 3.88 Å, −318; 2/3 at 2.75 Å and 1/3 at 3.88 Å, −312; half at 2.75 Å and all at 3.88 Å, −212; parallel, 0. With each relaxed and with the full k-points, this state lies 417 meV per Mn below parallel spins.", "By our own fit to the orders' energies, the couplings compete. So a non-collinear order, which this search leaves out, is likely to be lower.", "This order strains the crystal by up to 2.3%, which is averaged out in the structure above.", "Band gap (r²SCAN+D3): none, so it is a metal. The density of states at the Fermi level, averaged over about 0.1 eV, is 0.37 per eV per atom. Its spin polarisation is 38%, in favour of the minority spin."]}, "run_times": {"this_calculation": ["r²SCAN+D3 single point, 10 runs (spin-polarised): from 4 s (4 atoms, 256 k-points) to 20 s (8 atoms, 432 k-points, light settings) on 4 vCPUs, summing to 1.7 min.", "r²SCAN+D3 relaxation, 2 runs (4 atoms, 686 k-points, spin-polarised): 11 s (8 steps) and 20 s (5 steps) on 4 vCPUs.", "r²SCAN+D3 relaxation, 4 runs (spin-polarised): from 8 s (4 atoms, 3,456 k-points, 6 steps) to 13 s (4 atoms, 3,744 k-points, 5 steps) on 16 vCPUs (AMD EPYC), summing to 41 s.", "r²SCAN+D3 single point with band energies (4 atoms, 3,744 k-points, bands at 322 k-points, spin-polarised): 11 s on 16 vCPUs (Intel Xeon).", "s-dftd3, D3 dispersion energies at several volumes (4 atoms): 1 s on 4 vCPUs (AMD EPYC).", "Together these used 23 vCPU-minutes."]}}